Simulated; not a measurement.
{"formula": "SrAc2H8", "space_group": "Immm", "property": "orbital make-up of the electronic states", "method": {"name": "r²SCAN, with Löwdin's projections of the states", "program": "our DFT code", "known_error": "In our tests on 61 crystals, our DFT code and VASP agreed within 0.05 eV on a centre and 1 point on a share nine times in ten, but another choice of orbitals often changes a share by 10 to 60% of itself, and typically moves a centre by 0.1 eV, or by 0.3 for an early metal's d and 0.7 for a metal's p."}, "notes": ["Our DFT code projects the states on free atoms' orbitals, made orthogonal by Löwdin's method, and our own script averages over energy, so counts and shares are approximate.", "A shell's centre is the mean energy of the middle 80% of its filled states, over all its element's atoms, and its marks are the means around their 10% and 90% points. Its count includes its share of the bonds, so a formally empty shell has one too.", "Energies are from the valence-band top, and states are counted down to −12 eV, or −17 for Ac 6d. A shell may have gaps between its marks, so its centre is a mean and needn't be a level. Weight in a distant band can pull a mark far out, and the centre too.", "The shares of the highest filled and the lowest empty state are means over any states that are degenerate with them. Those within 0.3 eV can differ, since a flatter band nearby can outweigh that state.", "The rest of the states lies in shells that aren't named, such as most elements' outer s, or in no orbital, as between the atoms. Most metals' empty p shells aren't projected on, so their neighbours' counts and shares take in part of that weight.", "The empty d shell of Sr is projected on for the shares, and not for the counts.", "The d shells of Sr and Ac are wide enough to take in part of the neighbours' states, so their weight in the filled states can be too high.", "The f shell of Ac is empty in the free atom, so its count is mixed in from other states, and its weight in the filled states depends much on the projection.", "r²SCAN puts the empty f levels of Ac too low, so their share of the lowest empty states can be too high.", "The values leave out spin–orbit coupling.", "The remaining notes are on the crystal's structure and ground state.", "The gap in r²SCAN is typically 20 to 30% too narrow, by our tests."], "values": {"filled_shells": {"Ac 6d": {"electrons_per_atom": 1.9, "centre_eV": -2.55, "lower_mark_eV": -5.1, "upper_mark_eV": -1.4}, "Ac 5f": {"electrons_per_atom": 0.4, "centre_eV": -1.71, "lower_mark_eV": -2.8, "upper_mark_eV": -0.7}, "H 1s": {"electrons_per_atom": 1.2, "centre_eV": -2.28, "lower_mark_eV": -3.7, "upper_mark_eV": -1.1}}, "shares_within_0.3_eV_of_the_valence_band_top_percent": {"H 1s": 70, "Ac 5f": 15, "Ac 6d": 10, "Sr 4d": 3, "the rest": 1}, "shares_within_0.3_eV_of_the_conduction_band_bottom_percent": {"Ac 6d": 44, "Sr 4d": 32, "Ac 5f": 14, "H 1s": 5, "the rest": 4}, "shares_of_the_highest_filled_state_percent": {"H 1s": 76, "Ac 5f": 17, "Ac 6d": 5, "the rest": 1}, "shares_of_the_lowest_empty_state_percent": {"Ac 6d": 43, "Sr 4d": 33, "Ac 5f": 14, "H 1s": 7, "the rest": 3}}, "structure": {"cell": {"a": 4.189, "b": 5.681, "c": 12.507}, "sites": [["Sr", "2a", 0, 0, 0], ["Ac", "4i", 0, 0, 0.3229], ["H", "4h", 0, 0.2257, 0.5], ["H", "4j", 0.5, 0, 0.1858], ["H", "8l", 0, 0.2664, 0.1528]], "relaxed_in": "r²SCAN", "starting_structure": "a calculated one from the Alexandria database"}, "ground_state": {"method": "r²SCAN", "program": "our DFT code", "energy_above_hull_meV_per_atom": 0, "magnetic_order": "none"}, "run_times": {"this_property": ["Our DFT code, r²SCAN single point with density of states, 2 runs (11 atoms, 7×7×7 k-mesh, 14×14×14 k-mesh for the density of states): 13 to 29 s each on 16 vCPUs.", "Of these, the runs added for the analysis of the shells (methods run: r²SCAN) used 7.7 vCPU-minutes.", "Of these, the runs added for the analysis of the band edges (methods run: r²SCAN) used 3.5 vCPU-minutes.", "A calculation may also rest on runs that weren't added for it."]}}